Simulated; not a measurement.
{"formula": "C15H11BF2N2", "space_group": "C2/c", "property": "refractive index and optical absorption", "method": {"name": "r²SCAN+rVV10 by independent particles, moved to HSE06's gap, without excitons, local fields, phonons or spin–orbit coupling", "program": "dft", "known_error": "In our tests on three crystals of molecules or rare-gas atoms the refractive index was 6 to 9% too high, partly because their relaxed cells are denser than the measured ones."}, "notes": ["Local fields, which are strong in a molecule or a molecular ion, would lower the index most along its bonds, and can halve the birefringence.", "The onsets rest on HSE06's gap, which is too narrow in such crystals, and leave out excitons, which lower a real edge and so take back much of that error, or reverse it. In our two tests, that gap lay 0.3 and 0.4 eV above the measured edge of absorption.", "Coordinates of k are in the reciprocal axes of the conventional cell."], "caution": "The crystal's structure or ground state is in some doubt; see the notes after the results.", "values": {"refractive_index_at_long_wavelengths": 1.97, "electronic_permittivity": 3.87, "refractive_index_at_589_nm": 2.46, "refractive_index_at_589_nm_by_polarisation": {"at 16° from c": 1.65, "along b": 2.08, "at 28° from a": 3.34}, "birefringence_at_long_wavelengths": 0.669, "birefringence_at_589_nm": 1.681, "abbe_number": null, "onset_of_direct_absorption_at_1_per_μm_eV": 2.33, "onset_above_band_gap_eV": 0.0, "onset_of_direct_absorption_at_10_per_μm_eV": 2.35, "direct_absorption_at_589_nm_per_μm": 0, "efficiency_of_an_ideal_solar_cell_0.5_μm_thick_by_direct_absorption_percent": 13.1}, "structure": {"cell": {"a": 6.16, "b": 20.324, "c": 9.887, "beta": 102.11}, "sites": [["C", "4e", 0, 0.0184, 0.25], ["C", "4e", 0, 0.1558, 0.25], ["C", "4e", 0, 0.9458, 0.25], ["C", "8f", 0.0226, 0.3796, 0.4389], ["C", "8f", 0.1046, 0.4341, 0.1103], ["C", "8f", 0.1092, 0.3243, 0.1062], ["C", "8f", 0.1598, 0.0533, 0.1974], ["C", "8f", 0.1595, 0.1217, 0.1971], ["C", "8f", 0.1888, 0.0888, 0.8153], ["H", "4e", 0, 0.209, 0.25], ["H", "8f", 0.0614, 0.4854, 0.0975], ["H", "8f", 0.0701, 0.2731, 0.0848], ["H", "8f", 0.1896, 0.3783, 0.5002], ["H", "8f", 0.2847, 0.1482, 0.1565], ["H", "8f", 0.2815, 0.0265, 0.1545], ["B", "4e", 0, 0.7971, 0.25], ["N", "8f", 0.192, 0.157, 0.8198], ["F", "8f", 0.0687, 0.2425, 0.6519]], "relaxed_in": "r²SCAN+rVV10", "starting_structure": "a measured one from the Crystallography Open Database"}, "ground_state": {"method": "r²SCAN+rVV10", "program": "dft", "energy_above_hull_meV_per_atom": 201, "magnetic_order": "none"}, "notes_on_the_results": {"notes": ["Every transition is moved up by 0.48 eV, which makes the least direct gap 2.33 eV, as in HSE06. That is also its band gap.", "The transition across r²SCAN+rVV10's least direct gap, at a point near k = (0.51, 0.1, −0.26), is forbidden or nearly so: its Kane energy 2|p|²/m is under 0.01 eV. The first transition at that point whose mean Kane energy is 1 eV or more lies 0.06 eV higher. But absorption is strong just above that gap, so the transition across the least direct gap doesn't describe the edge.", "Some polarisation reaches 1 per μm at 2.33 eV, and at 3.22 eV all of them do, a spread of 0.89 eV. The first polarisation lies at 25° from a and the last along b, 90° apart. In between, the strongest absorption falls back to 0.00 per μm, at 3.00 eV.", "Up to 9 eV, the mean ε₂, smoothed by 0.1 eV, has 5 peaks, of which the lowest in energy and the most prominent are 7.1 at 2.5 eV, 2.3 at 3.5 eV, 6.8 at 5.8 eV and 2.1 at 6.8 eV.", "The mean index doesn't rise from 656 nm to 486, where it is 2.26 and 1.96, so it has no Abbe number.", "Sunlight (AM1.5G) offers 8.5 mA/cm² above the band gap of 2.33 eV, of which a film 500 nm thick on a mirror, with no reflection at its front, absorbs 7.0. With only the radiative loss of a perfect absorber with that gap, a film's efficiency would be 13.1%.", "The remaining notes are on the crystal's structure and ground state.", "In our tests on crystals of molecules, so narrow a gap in r²SCAN+rVV10 was typically 25 to 40% narrower than HSE06's, which may itself be too narrow."]}, "run_times": {"this_property": ["HSE06 single point with band energies (62 atoms, 20 k-points, bands at 6 k-points): 37 s on 32 vCPUs (Intel Xeon).", "r²SCAN+rVV10 single point with independent-particle optics (62 atoms, 36 k-points, 246 bands, k·p interpolation between the k-points): 37 s on 16 vCPUs (AMD EPYC).", "r²SCAN+rVV10 single point with independent-particle optics (62 atoms, 36 k-points, 1 k-point for the optics, 80 empty bands): 25 s on 16 vCPUs (AMD EPYC).", "Together these used 36 vCPU-minutes."]}}